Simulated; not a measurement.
{"material": "amorphous P₀.₆Mg₀.₄O₁.₉ on 4H-SiC", "family": "amorphous insulators on GaN and silicon carbide", "design": {"channel": "4H-SiC", "host": "P", "guest": "Mg", "share": 0.4, "nitrogen": 0}, "what": "one cell of amorphous P₀.₆Mg₀.₄O₁.₉", "formula": "Mg16O76P24", "method": "Quenched from the melt with the learned potential PET-MAD, which also gave the vibrations, and relaxed with its cell in r²SCAN (our DFT code). The gap with vibrations is from one snapshot, so its difference from the gap at rest is noisy. A gap is at Γ. It passes over one filled level for every 20 anions, and up to as many empty ones that are spread over fewer than ten atoms. The optical permittivity is from r²SCAN in VASP.", "check_against_measurements": {"summary": "Barriers for holes were compared with 18 photoemission values from three groups, mostly of simple oxides on GaN. A change of insulator within one group's values was 0.63 eV off, against 1.03 eV for predicting no change, but among the metal oxides alone it was hardly better than predicting no change. Barriers for electrons failed the same check (1.6 eV off, no better than no change), and oxynitrides, the interface's own dipole and the other properties are unchecked.", "properties": {"barrier for holes": {"bar": "missed, with an error in a change of 0.63 eV, where 0.5 was allowed and predicting no change gives 1.03", "least_change_taken_as_resolved": "0.65 eV"}}, "failed": {"barrier for electrons": "an error in a change of 1.63 eV, against a bar of 0.50 and 1.60 for predicting no change"}}, "known_limit": "Against 12 measured cases on GaN and SiC, ten of this method's conduction edges were within about 0.8 eV, as often high as low. MgO's was about 3 eV too low, and that of an oxide of Al and Ti 1.5 eV too high. So a change in the barrier for electrons between insulators was no better than predicting none.", "caveats": ["By our own rule, a cell is partly crystallised if its cations' strongest Bragg peak is over half a perfect crystal's. Glassy ones have 0.15 to 0.4 of it, and some lie between.", "The hybrid's gaps of these glasses can miss those of real films by about 2 eV either way. Silica's is 9.9 eV against a measured 8.9 (Afanas'ev and Stesmans, 2000), and MgO's barriers on GaN are 2.3 eV for holes and 0.1 for electrons, against a measured 1.2 and 2.8 (Supardan and colleagues, 2019)."], "quench_ps": 14.4, "partly_crystallised": false, "density_g_cm3": 2.156, "optical_permittivity_zz": 2.053, "gap_ev": {"r2scan": 5.613, "hse06": 6.711, "dielectric_dependent_pbe0": 9.934, "dielectric_dependent_pbe0_with_vibrations": 9.441}, "cations": {"Mg": {"anions_around": 4.375, "median_bond_angstrom": 1.973}, "P": {"anions_around": 4.0, "median_bond_angstrom": 1.536}}, "largest_force_left_ev_angstrom": 0.05, "structure_from_learned_potential": {"lattice_angstrom": [[12.238, 0.0, 0.0], [0.0, 12.238, 0.0], [0.0, 0.0, 12.238]], "sites_fractional": [["O", 0.5683, 0.5897, 0.006], ["O", 0.3901, 0.7907, 0.3021], ["O", 0.1652, 0.8138, 0.0604], ["O", 0.0598, 0.5124, 0.5219], ["O", 0.5817, 0.7239, 0.2616], ["O", 0.4192, 0.5912, 0.2769], ["O", 0.1016, 0.1505, 0.9509], ["P", 0.7001, 0.9825, 0.5357], ["O", 0.3468, 0.5024, 0.947], ["O", 0.1156, 0.247, 0.1678], ["O", 0.4378, 0.9243, 0.4482], ["O", 0.1189, 0.1262, 0.3413], ["O", 0.7629, 0.8816, 0.1462], ["O", 0.9096, 0.233, 0.0896], ["P", 0.9943, 0.547, 0.6318], ["O", 0.0256, 0.4497, 0.7067], ["P", 0.4097, 0.358, 0.6589], ["P", 0.6316, 0.4385, 0.7317], ["O", 0.6798, 0.0728, 0.1721], ["O", 0.874, 0.5313, 0.6105], ["O", 0.3815, 0.1091, 0.8232], ["P", 0.3438, 0.0153, 0.7469], ["P", 0.3854, 0.1286, 0.9571], ["Mg", 0.4274, 0.6474, 0.9663], ["P", 0.221, 0.7107, 0.0926], ["O", 0.7922, 0.6415, 0.1244], ["Mg", 0.5123, 0.8126, 0.5347], ["O", 0.1214, 0.9173, 0.8737], ["O", 0.725, 0.2114, 0.9952], ["Mg", 0.1243, 0.7607, 0.5976], ["Mg", 0.5262, 0.5268, 0.5038], ["P", 0.7956, 0.5214, 0.1376], ["O", 0.1826, 0.6722, 0.4769], ["O", 0.2534, 0.789, 0.6832], ["O", 0.0197, 0.8288, 0.2951], ["O", 0.7597, 0.3616, 0.4008], ["Mg", 0.188, 0.2762, 0.0275], ["O", 0.62, 0.075, 0.5413], ["O", 0.5124, 0.3809, 0.7526], ["O", 0.0425, 0.2655, 0.7904], ["P", 0.8509, 0.0496, 0.3692], ["O", 0.8679, 0.0284, 0.245], ["Mg", 0.9376, 0.9276, 0.5664], ["O", 0.6155, 0.5187, 0.6418], ["O", 0.5815, 0.4431, 0.378], ["Mg", 0.466, 0.1125, 0.5299], ["O", 0.1636, 0.4138, 0.9319], ["O", 0.1326, 0.0367, 0.1646], ["O", 0.3653, 0.7061, 0.8382], ["P", 0.8378, 0.1727, 0.0128], ["P", 0.6709, 0.3971, 0.3092], ["Mg", 0.1744, 0.9649, 0.0228], ["Mg", 0.0982, 0.9604, 0.3205], ["O", 0.9848, 0.7949, 0.4941], ["O", 0.285, 0.1652, 0.2191], ["O", 0.8404, 0.7449, 0.3524], ["O", 0.9525, 0.3231, 0.3408], ["P", 0.8657, 0.2903, 0.4183], ["O", 0.3916, 0.9914, 0.2592], ["O", 0.5031, 0.1351, 0.9846], ["P", 0.1067, 0.9697, 0.7665], ["P", 0.4778, 0.6909, 0.3175], ["O", 0.3321, 0.2446, 0.9638], ["O", 0.4809, 0.171, 0.2068], ["O", 0.3946, 0.0218, 0.6388], ["O", 0.0626, 0.9082, 0.6686], ["P", 0.1566, 0.1436, 0.227], ["Mg", 0.7371, 0.7481, 0.2309], ["O", 0.3125, 0.0439, 0.0062], ["O", 0.2417, 0.9132, 0.3756], ["O", 0.729, 0.4639, 0.0379], ["O", 0.8197, 0.172, 0.3823], ["O", 0.3439, 0.7104, 0.0782], ["P", 0.7745, 0.0014, 0.1509], ["O", 0.2149, 0.0337, 0.7316], ["Mg", 0.8699, 0.3777, 0.6636], ["O", 0.6557, 0.8689, 0.5411], ["P", 0.3954, 0.1228, 0.2752], ["O", 0.1797, 0.6117, 0.0003], ["O", 0.2397, 0.444, 0.1131], ["P", 0.0219, 0.1674, 0.8588], ["O", 0.0203, 0.0667, 0.7767], ["O", 0.8983, 0.1665, 0.896], ["O", 0.7479, 0.9865, 0.4044], ["O", 0.5504, 0.382, 0.984], ["O", 0.8031, 0.9972, 0.6025], ["P", 0.1147, 0.5831, 0.428], ["O", 0.0356, 0.6543, 0.6725], ["O", 0.4079, 0.4523, 0.5814], ["Mg", 0.2729, 0.5403, 0.2455], ["O", 0.6518, 0.4982, 0.8467], ["P", 0.2327, 0.496, 0.9996], ["O", 0.1864, 0.6634, 0.1998], ["O", 0.8912, 0.2866, 0.5368], ["O", 0.7211, 0.3564, 0.7191], ["O", 0.9024, 0.4637, 0.1415], ["O", 0.4971, 0.6785, 0.4436], ["P", 0.9607, 0.7564, 0.3748], ["Mg", 0.4158, 0.3652, 0.8938], ["P", 0.3614, 0.9051, 0.3539], ["Mg", 0.1515, 0.383, 0.7729], ["O", 0.1707, 0.5013, 0.3572], ["Mg", 0.6004, 0.2007, 0.1056], ["O", 0.4597, 0.7792, 0.674], ["O", 0.3153, 0.3604, 0.7441], ["O", 0.7275, 0.4986, 0.2476], ["O", 0.6543, 0.3103, 0.2268], ["O", 0.9529, 0.0155, 0.4274], ["O", 0.4338, 0.2485, 0.6127], ["P", 0.3595, 0.7829, 0.7441], ["Mg", 0.9774, 0.3335, 0.1882], ["O", 0.3635, 0.907, 0.8077], ["O", 0.393, 0.1474, 0.3943], ["P", 0.6186, 0.4837, 0.9736], ["O", 0.8402, 0.0444, 0.0458], ["O", 0.0109, 0.6342, 0.3675]]}, "structure_after_r2scan": {"lattice_angstrom": [[12.126, -0.061, -0.294], [-0.061, 12.262, -0.271], [-0.294, -0.271, 12.177]], "sites_fractional": [["O", 0.5737, 0.6015, 0.0016], ["O", 0.3846, 0.7817, 0.3118], ["O", 0.1649, 0.8145, 0.0554], ["O", 0.0058, 0.5138, 0.4786], ["O", 0.5751, 0.7144, 0.2722], ["O", 0.4084, 0.582, 0.2808], ["O", 0.0918, 0.1947, 0.9363], ["P", 0.7053, 0.9685, 0.5361], ["O", 0.3467, 0.5084, 0.9407], ["O", 0.1325, 0.2541, 0.1755], ["O", 0.4365, 0.9186, 0.462], ["O", 0.1327, 0.1327, 0.3446], ["O", 0.7651, 0.8768, 0.1322], ["O", 0.9204, 0.2383, 0.1037], ["P", 0.0224, 0.5312, 0.6149], ["O", 0.1138, 0.452, 0.6427], ["P", 0.4163, 0.3477, 0.6588], ["P", 0.6359, 0.4385, 0.7365], ["O", 0.677, 0.0606, 0.1709], ["O", 0.9128, 0.4979, 0.6563], ["O", 0.3923, 0.1029, 0.8327], ["P", 0.3269, 0.0211, 0.7527], ["P", 0.3796, 0.1338, 0.9647], ["Mg", 0.4282, 0.655, 0.9585], ["P", 0.2237, 0.7142, 0.0875], ["O", 0.7965, 0.6444, 0.1446], ["Mg", 0.5174, 0.8078, 0.5449], ["O", 0.0904, 0.9476, 0.8843], ["O", 0.7222, 0.2166, 0.0192], ["Mg", 0.1481, 0.7377, 0.5587], ["Mg", 0.5247, 0.5199, 0.5107], ["P", 0.7997, 0.5247, 0.1529], ["O", 0.1754, 0.6267, 0.4369], ["O", 0.2815, 0.7721, 0.6428], ["O", 0.0181, 0.8381, 0.2747], ["O", 0.77, 0.3651, 0.4092], ["Mg", 0.1896, 0.2918, 0.0315], ["O", 0.6209, 0.0549, 0.5539], ["O", 0.5155, 0.3865, 0.7565], ["O", 0.9955, 0.2928, 0.7814], ["P", 0.8468, 0.0477, 0.3722], ["O", 0.8665, 0.0239, 0.2484], ["Mg", 0.9469, 0.919, 0.5602], ["O", 0.6204, 0.5191, 0.6491], ["O", 0.5889, 0.4463, 0.3853], ["Mg", 0.4653, 0.094, 0.5433], ["O", 0.1619, 0.418, 0.9158], ["O", 0.1283, 0.0426, 0.1636], ["O", 0.3683, 0.7099, 0.8245], ["P", 0.8377, 0.1804, 0.0284], ["P", 0.6779, 0.4006, 0.318], ["Mg", 0.1699, 0.964, 0.0276], ["Mg", 0.0976, 0.9702, 0.3212], ["O", 0.0128, 0.7988, 0.4739], ["O", 0.2966, 0.1567, 0.222], ["O", 0.8393, 0.7746, 0.3524], ["O", 0.9563, 0.3041, 0.3485], ["P", 0.8686, 0.2829, 0.4243], ["O", 0.3894, 0.9795, 0.2699], ["O", 0.4947, 0.1389, 0.01], ["P", 0.089, 0.9935, 0.7748], ["P", 0.4716, 0.6816, 0.3255], ["O", 0.3296, 0.2505, 0.9627], ["O", 0.4967, 0.1547, 0.2408], ["O", 0.3635, 0.0265, 0.6406], ["O", 0.0637, 0.9222, 0.6741], ["P", 0.1655, 0.1476, 0.2298], ["Mg", 0.7258, 0.7577, 0.2313], ["O", 0.2986, 0.0532, 0.003], ["O", 0.2374, 0.9059, 0.3808], ["O", 0.7296, 0.4701, 0.0487], ["O", 0.8092, 0.1684, 0.3848], ["O", 0.347, 0.7174, 0.0736], ["P", 0.7756, 0.997, 0.1458], ["O", 0.2023, 0.0592, 0.7589], ["Mg", 0.871, 0.3514, 0.6806], ["O", 0.6649, 0.8526, 0.5295], ["P", 0.3997, 0.1117, 0.2918], ["O", 0.1784, 0.6152, 0.9924], ["O", 0.2383, 0.4493, 0.1012], ["P", 0.9976, 0.1949, 0.8536], ["O", 0.0041, 0.0923, 0.769], ["O", 0.8824, 0.1783, 0.9037], ["O", 0.7449, 0.983, 0.4044], ["O", 0.5485, 0.3941, 0.9828], ["O", 0.8124, 0.9842, 0.6035], ["P", 0.0762, 0.5639, 0.3881], ["O", 0.0535, 0.6483, 0.6401], ["O", 0.4084, 0.437, 0.579], ["Mg", 0.2544, 0.539, 0.2477], ["O", 0.6651, 0.4975, 0.8537], ["P", 0.2321, 0.5009, 0.9879], ["O", 0.1916, 0.6694, 0.1938], ["O", 0.8969, 0.2759, 0.5434], ["O", 0.7185, 0.3508, 0.7199], ["O", 0.9062, 0.4665, 0.157], ["O", 0.4927, 0.6711, 0.4527], ["P", 0.963, 0.7693, 0.355], ["Mg", 0.4147, 0.3668, 0.8918], ["P", 0.3582, 0.8978, 0.3632], ["Mg", 0.1598, 0.37, 0.7597], ["O", 0.1089, 0.4769, 0.3033], ["Mg", 0.601, 0.1931, 0.1281], ["O", 0.4811, 0.8107, 0.6943], ["O", 0.3223, 0.3445, 0.741], ["O", 0.7331, 0.501, 0.2607], ["O", 0.6571, 0.3123, 0.2333], ["O", 0.9535, 0.0202, 0.432], ["O", 0.4513, 0.2389, 0.6173], ["P", 0.3681, 0.7889, 0.7347], ["Mg", 0.0012, 0.3514, 0.211], ["O", 0.3316, 0.9063, 0.8007], ["O", 0.3855, 0.1354, 0.4108], ["P", 0.6217, 0.4921, 0.9764], ["O", 0.8411, 0.0495, 0.0495], ["O", 0.9919, 0.6427, 0.3294]]}, "run_times": ["r²SCAN and HSE06 on the channel's crystal in our DFT code (8 atoms): 8 s on 16 vCPUs (Intel Xeon).", "melt, quench and vibrations of the glass with PET-MAD, 6 runs (116 atoms): 1,755 to 2,218 s each on 4 vCPUs (AMD EPYC).", "r²SCAN relaxation of the glass in our DFT code, 6 runs (116 atoms): 198 to 965 s each on 16 vCPUs (AMD EPYC, Intel Xeon).", "levels of the glass in our DFT code, once with HSE06 and twice with dielectric-dependent PBE0, 6 runs (116 atoms): 274 to 875 s each on 16 vCPUs (AMD EPYC, Intel Xeon).", "melt and quench of the insulator on the channel with PET-MAD, 10 runs (287 atoms): 833 to 3,033 s each on 16 vCPUs (AMD EPYC, Intel Xeon).", "r²SCAN relaxation of the stack in our DFT code, 10 runs (383 atoms): 229 to 535 s each on 16 vCPUs (AMD EPYC, Intel Xeon)."]}